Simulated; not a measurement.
{"title": "SF₆ breaking its S–F bond, on bare GaP(110)", "sort": "an etchant's dissociation", "process": "chemical etching, by neutral molecules or atoms in a vacuum, with no ions, light or solvent", "equation": "the surface + SF₆(g) → 2 F (each on 1 Ga) + F (on 1 P) + SF₃ (near the surface, with no covalent bond to it), where the SF₃ is held as a cation, with a Bader charge of +0.7", "notation": "A star marks an atom that is bound to the rest of the solid, a dot a dangling bond, and (g) one molecule or atom in the gas.", "surface": "bare GaP(110).", "molecules": ["SF₆, sulfur hexafluoride"], "series": [{"series": "A molecule breaks one of its bonds on a bare surface (the surface: bare GaP(110))", "what_changes": "the etchant", "here": "SF₆"}, {"series": "A molecule breaks one of its bonds on a bare surface (the etchant: SF₆)", "what_changes": "the surface and its site", "here": "bare GaP(110)"}], "method": {"slab": "The slab was cut from the bulk crystal, with 5 atomic layers and a bare, relaxed back. The lowest 2 are held. For this record DFT relaxed all but the 24 held atoms of the slab's 60 (Ga₃₀P₃₀), in a periodic cell of 11.53 by 10.87 Å at 90° (1.25 nm²) that is 25 Å high.", "dft": "Plane-wave PAW DFT, with a cutoff of 570 eV (around which the plane waves fade out), a 2×2 mesh of k-points shifted from Γ by 0.5 and 0.5 of a step, Gaussian smearing of 0.01 eV and a dipole correction. Each gas is one molecule in a box, at the same cutoff. Structures were converged on r²SCAN+rVV10's own forces, to 0.03 eV/Å unless a doubt says otherwise, by our optimiser, in which a learned potential only chooses the next point. Each energy is then a single point with a search for lower electronic states, magnetic ones included. The values in HSE06-D3(BJ), rev-vdW-DF2 and RPBE are such single points on r²SCAN+rVV10's structures, and not those methods' own minima or saddles. RPBE has no dispersion term, so can put a state that dispersion binds, as it does a large adsorbed molecule, far too high.", "search": "Paths were searched with the potential PET-MAD (PET-MAD-S 1.6, learned from r²SCAN without spin), with D3(BJ) added. From 4 choices of reacting atoms it relaxed 104 poses with the bonds half made, tried to climb from 14 of them to saddles, and drove the bonds from 10 other starts, and found 15 paths, repeats included. The choices were of these sorts: with only F drawn to Ga; with F drawn to Ga and S to P; with F drawn to Ga and S to Ga. 7 of the lowest paths were then tried in DFT. The record gives one that runs downhill from the gas if there is one, and otherwise the lowest, preferring those without side reactions. Each saddle has a negative curvature in DFT, and was followed down on both sides. A lower path, or another reaction altogether, may exist. Any barrier between the gas and the path's start wasn't searched for in DFT. Beside those counts, a second search from 31 new starts, with another learned potential, offered DFT one further path. The lowest product was also sought by a second search, from new starts.", "zero_point_terms": "They are harmonic, from the vibrations of 15 atoms at and around the reacting bonds, with all the others held.", "warnings": "The optimiser's points go through the program's interface for dynamics, which can warn of a trajectory's energy whenever the search jumps to an unrelated structure. A real change of electronic state at a given structure shows against its single point, and is then listed as a doubt."}, "known_errors": ["This sort of step hasn't been checked against measurements. Where 17 saddles from the same search were set against experiments, mostly for small molecules on silicon and metals, r²SCAN+rVV10's energy from the gas was off by 0.38 eV on average (70% of their mean size), and too low in 16.", "In a random 44 steps with a whole barrier, a harder search from another seed moved that by a mean 0.04 eV (3%), and lowered no highest saddle by over 0.05 eV, but in two it found only a barrier 0.3 or 0.5 eV (5 or 48%) higher. Of eight with a partial or stray path, it lowered one by 1.05 eV (75% of those barriers' mean). Of 11 with no barrier, it gave a saddle in one. ", "Energies are electronic ones, extrapolated to no smearing, with no zero-point, thermal or entropy terms and no spin–orbit coupling. They hold for this slab and coverage, and the slab's size wasn't varied for this case.", "The usual search tries only some starts, at nearby pairs of sites, so for a dissociation it can miss a much easier route, such as an attack from another side or by a farther atom."], "doubts": ["Some of these results are doubtful; see the notes after them."], "reacting_bonds": {"mechanism_searched": "One S–F bond parts. The halves were drawn towards open atoms of the surface, but are free to end anywhere, or to part further.", "site_and_mechanism": "with F drawn to Ga and S to P", "bonds_to_break": ["F62–S61"], "pairs_that_the_search_drew_together": ["Ga49–F62", "P56–S61"]}, "outcome": "One saddle was found on the path. The lowest product found with no other bond of the gas parted is F (on 1 Ga) + SF₅ (on 1 P).", "values": [{"quantity": "barrier", "definition": "The energy of the saddle less that of the path's start.", "eV": null, "withheld_because": ["The single point of the saddle, whose energy is the one used, lies 0.33 eV below the run that made its structure, so the two are probably in different electronic states."]}, {"quantity": "saddle's energy from the gas", "definition": "The energy of the saddle less that of the reactants apart. It's negative where the saddle lies below the gas's level.", "eV": null, "withheld_because": ["The single point of the saddle, whose energy is the one used, lies 0.33 eV below the run that made its structure, so the two are probably in different electronic states."]}, {"quantity": "reverse barrier", "definition": "The energy of the saddle less that of the path's end.", "eV": null, "withheld_because": ["The single point of the saddle, whose energy is the one used, lies 0.33 eV below the run that made its structure, so the two are probably in different electronic states."]}, {"quantity": "largest rise", "definition": "Each method's own largest rise from one state to a later one, between the reactants and the products, among the states that it calculated. In r²SCAN+rVV10 it's from the path's start to the saddle.", "eV": null, "withheld_because": ["The single point of the saddle, whose energy is the one used, lies 0.33 eV below the run that made its structure, so the two are probably in different electronic states."]}, {"quantity": "adsorption energy", "definition": "The energy of the path's start less that of the reactants apart. It's negative where the gas binds, before it reacts. Only places near the reacting sites were searched.", "eV": {"r²SCAN+rVV10": -0.29, "HSE06-D3(BJ)": -0.28, "rev-vdW-DF2": -0.21, "RPBE": 0.2}, "agreement": "The slab's 3 methods with dispersion agree on the sign, and span 0.08 eV, or 28% of r²SCAN+rVV10's value. RPBE, without dispersion, has the opposite sign to r²SCAN+rVV10.", "zero_point_term_to_add_eV": {"r²SCAN+rVV10": 0.01}}, {"quantity": "reaction energy", "definition": "The energy of the path's end less that of the reactants apart. It's negative where the step releases energy. The product is the minimum in which this path ends, and may not be the lowest.", "eV": {"r²SCAN+rVV10": -2.91, "HSE06-D3(BJ)": -2.78, "rev-vdW-DF2": -3.09, "RPBE": -2.49}, "agreement": "The slab's 3 methods with dispersion agree on the sign, and span 0.31 eV, or 11% of r²SCAN+rVV10's value. RPBE, without dispersion, has the same sign as r²SCAN+rVV10.", "zero_point_term_to_add_eV": {"r²SCAN+rVV10": -0.11}}, {"quantity": "reaction energy to the lowest product found, with no further reaction", "definition": "The energy of the same bond's splitting, to the lowest product of a separate search over sites and conformers, which a learned potential proposed and DFT relaxed. No path to that product was calculated. This case's series take this value. Its route or site: with F drawn to Ga and S to P. In it Ga49 is bonded to F62, P59, P43 and P55; P55 is bonded to S61, Ga51, Ga40 and Ga49; S61 is bonded to F67, F66, F64, F65, F63 and P55; F62 is bonded to Ga49. The path's own product is lower, but has reacted further.", "eV": {"r²SCAN+rVV10": -1.55, "HSE06-D3(BJ)": -1.42, "rev-vdW-DF2": -1.59, "RPBE": -0.78}, "agreement": "The slab's 3 methods with dispersion agree on the sign, and span 0.17 eV, or 11% of r²SCAN+rVV10's value. RPBE, without dispersion, has the same sign as r²SCAN+rVV10."}], "notes": ["No rate is given, since the barrier or the vibrations that were calculated don't support one."], "states": {"about": "All of these are r²SCAN+rVV10's, unless a key names another method. An atom's number is its place in the cell, and a bonded neighbour is any atom within about 1.3 times the sum of the covalent radii, which at a saddle can be a mere contact. Energies count from the surface before the step, with any arriving gas far away. An imaginary wavenumber is from DFT's curvature along a direction that the optimiser's model gave, so its size is a lower limit. Atoms' moments are Hirshfeld's. A slab's gap and edges are those of the whole thin slab at its k-points, surface states and underside included, so they aren't the material's own. Those points omit Γ, so they can overstate even the slab's gap, and serve only to compare states. Where a molecule has no bound empty level, its LUMO is a state of its box. The dipole is the whole cell's, and is positive where its positive end is on top.", "in_order": [{"state": "the surface before the step", "is": "a minimum", "bonded_neighbours_Å": {"Ga49": "P59 2.31, P55 2.31, P43 2.32", "P56": "Ga52 2.31, Ga50 2.31, Ga39 2.37"}, "bader_charges_e": {"Ga49": 0.84, "P56": -0.8}, "gap_eV": {"r²SCAN+rVV10": 1.84, "HSE06-D3(BJ)": 2.26}, "band_edges_from_the_vacuum_eV": {"r²SCAN+rVV10": {"highest_filled": -5.87, "lowest_empty": -4.03}, "HSE06-D3(BJ)": {"highest_filled": -6.09, "lowest_empty": -3.83}}, "dipole_e_Å": 0.0}, {"state": "the arriving gas", "is": "a molecule of SF₆", "lengths_Å": {"F62–S61": 1.57}, "bonded_neighbours_Å": {"S61": "F63 1.57, F67 1.57, F65 1.57, F66 1.57, F62 1.57, F64 1.57", "F62": "S61 1.57"}, "bader_charges_e": {"S61": 4.15, "F62": -0.69}, "homo_lumo_gap_eV": {"r²SCAN+rVV10": 8.23, "HSE06-D3(BJ)": 10.01}}, {"state": "the path's start", "is": "a minimum", "energy_eV": -0.29, "lengths_Å": {"F62–S61": 1.6, "Ga49–F62": 2.7, "P56–S61": 4.35}, "bonded_neighbours_Å": {"Ga49": "P59 2.31, P55 2.31, P43 2.32", "P56": "Ga52 2.31, Ga50 2.31, Ga39 2.37", "S61": "F64 1.57, F67 1.57, F66 1.57, F63 1.57, F65 1.57, F62 1.60", "F62": "S61 1.60"}, "bader_charges_e": {"Ga49": 0.88, "P56": -0.79, "S61": 4.14, "F62": -0.72, "sum over the atoms from the gas": -0.05}, "gap_eV": {"r²SCAN+rVV10": 1.84, "HSE06-D3(BJ)": 2.26}, "dipole_e_Å": 0.13}, {"state": "the saddle", "is": "a saddle", "lengths_Å": {"F62–S61": 2.22, "Ga49–F62": 1.87, "P56–S61": 4.1}, "imaginary_wavenumber_per_cm": 115, "bonded_neighbours_Å": {"Ga49": "F62 1.87, P59 2.33, P55 2.35, P43 2.37", "P56": "Ga52 2.30, Ga50 2.31, Ga39 2.36", "S61": "F67 1.56, F66 1.61, F64 1.61, F65 1.66, F63 1.69", "F62": "Ga49 1.87"}, "bader_charges_e": {"Ga49": 1.16, "P56": -0.73, "S61": 3.15, "F62": -0.7, "sum over the atoms from the gas": -0.81}, "moments_muB": {"cell": 0.0, "P55": 0.52, "S61": -0.35, "F63": -0.12, "F64": -0.11}, "gap_eV": {"r²SCAN+rVV10": 0.32, "HSE06-D3(BJ)": 0.72}, "dipole_e_Å": -0.32}, {"state": "the path's end", "is": "a minimum", "energy_eV": -2.91, "lengths_Å": {"F62–S61": 2.18, "Ga49–F62": 1.89, "P56–S61": 4.36}, "bonded_neighbours_Å": {"Ga49": "F62 1.89, P59 2.31, P43 2.34, P55 2.39", "P56": "Ga50 2.31, Ga52 2.31, Ga39 2.37", "S61": "F64 1.53, F67 1.57, F66 1.57", "F62": "Ga49 1.89"}, "bader_charges_e": {"Ga49": 1.13, "P56": -0.78, "S61": 2.73, "F62": -0.72, "sum over the atoms from the gas": -1.57}, "gap_eV": {"r²SCAN+rVV10": 1.88, "HSE06-D3(BJ)": 2.31}, "dipole_e_Å": 0.26, "other_bonds_since_the_reactants": "Ga51–F63 and P55–F65 formed, and S61–F63 and S61–F65 parted"}]}, "structures": {"about": "Positions in Å of the reacting groups and the atoms that hold them, with the vacuum along +z. The minima and saddles are r²SCAN+rVV10's. The slab is periodic in its plane, so two bonded atoms may be printed a cell apart.", "the path's start": "Ga39 5.77 -2.74 12.04; P43 3.85 -1.37 11.97; Ga49 3.84 0.37 13.50; Ga50 3.84 -5.07 13.49; Ga51 7.69 0.38 13.49; Ga52 7.69 -5.07 13.48; P55 5.77 1.51 14.09; P56 5.77 -3.94 14.09; P59 1.92 1.51 14.09; S61 4.19 -1.25 17.13; F62 3.82 -1.35 15.58; F63 5.71 -1.20 16.74; F64 4.26 -2.82 17.19; F65 4.11 0.32 17.03; F66 2.66 -1.30 17.48; F67 4.55 -1.16 18.65", "the saddle": "Ga39 5.75 -2.75 12.05; P43 3.84 -1.37 11.96; Ga49 3.77 0.14 13.77; Ga50 3.83 -5.08 13.48; Ga51 7.71 0.33 13.54; Ga52 7.69 -5.08 13.47; P55 5.73 1.43 13.84; P56 5.77 -3.98 14.07; P59 1.91 1.51 14.12; S61 5.38 -0.98 16.84; F62 3.96 -1.11 15.15; F63 6.65 -1.16 15.73; F64 5.31 -2.58 17.01; F65 5.43 0.65 16.58; F66 4.14 -0.81 17.85; F67 6.41 -0.86 18.00", "the path's end": "Ga39 5.77 -2.74 12.05; P43 3.84 -1.38 11.97; Ga49 3.71 0.12 13.76; Ga50 3.84 -5.06 13.48; Ga51 7.82 0.13 13.76; Ga52 7.69 -5.06 13.48; P55 5.77 1.35 13.69; P56 5.77 -3.95 14.09; P59 1.91 1.53 14.13; S61 5.77 -0.40 16.63; F62 4.08 -0.86 15.33; F63 7.45 -0.86 15.33; F64 5.77 -1.92 16.82; F65 5.77 2.30 15.02; F66 4.63 -0.12 17.68; F67 6.90 -0.12 17.68"}, "notes_on_the_results": {"doubts": ["By the path's end, S61–F63 and S61–F65 parted too. The search didn't ask for that, and the energies include it."]}, "run_times": ["search for the step's paths with the learned potential PET-MAD and D3(BJ) (67 atoms): 1,523 s on 16 vCPUs (AMD EPYC).", "starts for a second search with the learned potential PET-MAD and D3(BJ) (67 atoms): 258 s on 8 vCPUs (AMD EPYC).", "searches for saddles and their ends with a learned potential, and not DFT (67 atoms): 37 s on one shared H100.", "single points on a second search's paths with the learned potential PET-MAD and D3(BJ) (67 atoms): 16 s on 4 vCPUs (AMD EPYC).", "r²SCAN+rVV10 relaxation, with the learned potential PET-MAD choosing the steps, 7 runs (60 to 67 atoms): 58 to 480 s each on 16 vCPUs (AMD EPYC, AMD EPYC 9755, Intel Xeon).", "r²SCAN+rVV10 single point, with a search for lower electronic states, 10 runs (60 to 67 atoms): 89 to 554 s each on 16 vCPUs (AMD EPYC, AMD EPYC 9755, Intel Xeon).", "r²SCAN+rVV10 relaxation of a molecule in the DFT code, with the learned potential PET-MAD choosing the steps (7 atoms): 19 s on 8 vCPUs (AMD EPYC).", "r²SCAN+rVV10 single point of a molecule in the DFT code, with a search for lower electronic states (7 atoms): 17 s on 8 vCPUs (AMD EPYC).", "r²SCAN+rVV10 search for saddles and their ends in the DFT code, with the learned potential PET-MAD choosing the steps, 2 runs (67 atoms): 6,792 to 54,064 s each on 16 vCPUs (AMD EPYC 9755, Intel Xeon).", "search for the lowest product with the learned potential PET-MAD and D3(BJ) (67 atoms): 266 s on 16 vCPUs (AMD EPYC 9755).", "first guesses at the step's saddles with the learned potential PET-MAD and D3(BJ) (67 atoms): 328 s on 16 vCPUs (AMD EPYC 9755).", "relaxations with a learned potential, and not DFT (67 atoms): 12 s on one shared H100.", "checks of the proposed structures with the learned potential PET-MAD and D3(BJ) (67 atoms): 11 s on 8 vCPUs (AMD EPYC 9755).", "rev-vdW-DF2 single point, with a search for lower electronic states, 2 runs (60 to 67 atoms): 121 to 171 s each on 16 vCPUs (AMD EPYC 9755, Intel Xeon).", "RPBE single point, with a search for lower electronic states, 2 runs (60 to 67 atoms): 47 to 125 s each on 16 vCPUs (AMD EPYC, AMD EPYC 9755).", "HSE06-D3(BJ) single point, with a search for lower electronic states, 2 runs (60 to 67 atoms): 18 to 25 s each on one H100.", "ωB97M-V single point, with a search for lower electronic states (67 atoms): 52 s on one H100.", "rev-vdW-DF2 single point of a molecule in the DFT code, with a search for lower electronic states (7 atoms): 13 s on 8 vCPUs (AMD EPYC).", "RPBE single point of a molecule in the DFT code, with a search for lower electronic states (7 atoms): 8 s on 8 vCPUs (AMD EPYC).", "HSE06-D3(BJ) single point of a molecule in the DFT code, with a search for lower electronic states (7 atoms): 31 s on 8 vCPUs (AMD EPYC).", "rev-vdW-DF2 single points on 3 structures in the DFT code, with a search for lower electronic states (67 atoms): 585 s on 16 vCPUs (AMD EPYC 9755).", "RPBE single points on 3 structures in the DFT code, with a search for lower electronic states (67 atoms): 533 s on 16 vCPUs (AMD EPYC 9755).", "HSE06-D3(BJ) single points on 3 structures in the DFT code, with a search for lower electronic states (67 atoms): 57 s on one H100.", "r²SCAN+rVV10 force constants by finite differences in the DFT code, 4 runs (60 to 67 atoms): 416 to 2,614 s each on 16 vCPUs (AMD EPYC, AMD EPYC 9755, Intel Xeon 6975P-C).", "r²SCAN+rVV10 force constants by finite differences in the DFT code (7 atoms): 94 s on 8 vCPUs (AMD EPYC)."]}